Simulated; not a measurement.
{"formula": "Ni3Ge", "space_group": "I4/mmm", "property": "electric field gradients and quadrupole couplings", "method": {"name": "r²SCAN", "program": "our DFT code", "known_error": "In our tests on 74 crystals, 83 quadrupole couplings of various elements lay typically 10% from the measured ones, and within 25% four times in five, though small ones can be far off."}, "notes": ["The gradients are for atoms at rest. Vzz is the tensor's principal value of largest size. A coupling is the size of eQVzz/h, for the isotope's tabulated quadrupole moment Q (Stone, IAEA, INDC(NDS)-0833, 2021). A site's number counts its element's sites in the structure's order."], "caution": "Some of these results are doubtful; see the notes after them.", "values": {"sites": {"Ni1": {"Vzz_1e21_V_per_m2": -3.99, "asymmetry": 0.0, "isotope": "61Ni", "quadrupole_coupling_size_MHz": 15.6, "highest_NQR_line_MHz": 7.82}, "Ni2": {"Vzz_1e21_V_per_m2": 2.89, "asymmetry": 0.0, "isotope": "61Ni", "quadrupole_coupling_size_MHz": 11.3, "highest_NQR_line_MHz": 5.66}, "Ge": {"Vzz_1e21_V_per_m2": -0.64, "asymmetry": 0.0, "Vzz_axis": "along c", "isotope": "73Ge", "quadrupole_coupling_size_MHz": 3.05, "highest_NQR_line_MHz": 0.509}}}, "structure": {"cell": {"a": 3.609, "c": 6.781}, "sites": [["Ni", "2a", 0, 0, 0], ["Ni", "4d", 0, 0.5, 0.25], ["Ge", "2b", 0, 0, 0.5]], "relaxed_in": "r²SCAN", "starting_structure": "a calculated one from the Open Quantum Materials Database"}, "ground_state": {"method": "r²SCAN", "program": "our DFT code", "energy_above_hull_meV_per_atom": 44, "magnetic_order": "none"}, "notes_on_the_results": {"notes": ["By Löwdin's projections, Ge's p orbital along the axis of Vzz holds 1.11 electrons, and the two across it 1.07 each on average. These counts move charge from anions to cations, so they compare only between sites with like neighbours, and to about 0.03 electron. In our tests an imbalance of under 0.2 electron followed the gradient poorly.", "The gradient at Ni1 and Ni2 is less sure than the known error says. In our repeats of gradients over 0.3 × 10²¹ V/m² that passed our other checks, our DFT code's and VASP's sizes differed by over a quarter at 17 of 48 sites of Ni and 12 of 44 of Ir, against 4% of all others.", "At Ni1 and Ni2, a coarser mesh of k-points may change the gradient by up to a quarter, or by 0.04 × 10²¹ V/m² where it is small.", "The remaining notes are on the crystal's structure and ground state.", "The crystal lies 44 meV per atom above another structure of this formula, one from the Materials Project in space group Pm-3m."]}, "run_times": {"this_property": ["Our DFT code, r²SCAN single point with electric field gradients (4 atoms, 23,328 k-points): 26 s on 16 vCPUs (AMD EPYC).", "Our DFT code, r²SCAN single point with electric field gradients (4 atoms, 9,216 k-points): 32 s on 4 vCPUs (AMD EPYC).", "Our DFT code, r²SCAN single point (4 atoms, 4,800 k-points): 25 s on 4 vCPUs (AMD EPYC).", "Together these used 11 vCPU-minutes."]}}